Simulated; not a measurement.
{"formula": "Mg3RhPd2In3", "space_group": "P-62m", "property": "electric field gradients and quadrupole couplings", "method": {"name": "r²SCAN", "program": "dft", "known_error": "In our tests on 74 crystals, 83 quadrupole couplings of various elements lay typically 10% from the measured ones, and within 25% four times in five, though small ones can be far off."}, "notes": ["The gradients are for atoms at rest. Vzz is the tensor's principal value of largest size. A coupling is the size of eQVzz/h, for the isotope's tabulated quadrupole moment Q (Stone, IAEA, INDC(NDS)-0833, 2021).", "Spin–orbit coupling is left out, which can move the gradients at and beside In. In our tests it moved some heavy elements' by next to nothing, and Bi's in Bi₂Se₃ by over half."], "caution": "Some of these results are doubtful; see the notes after them.", "values": {"sites": {"Mg": {"Vzz_1e21_V_per_m2": -0.41, "asymmetry": 0.36, "isotope": "25Mg", "quadrupole_coupling_size_MHz": 1.95, "highest_NQR_line_MHz": 0.571}, "Rh": {"Vzz_1e21_V_per_m2": 3.15, "asymmetry": 0.0}, "Pd": {"Vzz_1e21_V_per_m2": null}, "In": {"Vzz_1e21_V_per_m2": -10.6, "asymmetry": 0.4, "Vzz_axis": "at right angles to c", "isotope": "115In", "quadrupole_coupling_size_MHz": 198, "highest_NQR_line_MHz": 32.5}}}, "structure": {"cell": {"a": 7.638, "c": 3.29}, "sites": [["Mg", "3f", 0.3861, 0, 0], ["Rh", "1a", 0, 0, 0], ["Pd", "2d", "1/3", "2/3", 0.5], ["In", "3g", 0.7186, 0, 0.5]], "relaxed_in": "r²SCAN", "starting_structure": "a calculated one from the Alexandria database"}, "ground_state": {"method": "r²SCAN", "program": "dft", "energy_above_hull_meV_per_atom": 35, "magnetic_order": "none"}, "notes_on_the_results": {"notes": ["In 10²¹ V/m², Vzz comes out as +0.3 (asymmetry 0.00) at Pd. That isn't given as a value, since it changes much with the k-points.", "By Löwdin's projections, In's p orbital along the axis of Vzz holds 0.94 electrons, and the two across it 0.84 each on average. These counts move charge from anions to cations, so they compare only between sites with like neighbours, and to about 0.03 electron. In our tests an imbalance of under 0.2 electron followed the gradient poorly.", "At Mg and Rh, a coarser mesh of k-points may change the gradient by up to a quarter, or by 0.04 × 10²¹ V/m² where it is small."]}, "run_times": {"this_property": ["r²SCAN single point with electric field gradients (9 atoms, 3,025 k-points): 25 s on 16 vCPUs (AMD EPYC).", "r²SCAN single point with electric field gradients (9 atoms, 1,539 k-points): 41 s on 4 vCPUs (AMD EPYC).", "r²SCAN single point (9 atoms, 735 k-points): 31 s on 4 vCPUs (AMD EPYC).", "Together these used 11 vCPU-minutes."]}}